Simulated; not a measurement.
{"formula": "C38H24Co2N6O10", "space_group": "P-1", "property": "band gap and magnetic moments under pressure", "method": {"name": "r²SCAN+rVV10, from cells of slightly less and more volume with the shape and atoms relaxed, at 0 K", "program": "dft", "known_error": "In our tests of r²SCAN on nine mostly stiff crystals without moments, the gap's dE/d ln V was on average 1.0 eV from the measured one and its dE/dP 7 meV per GPa, though a soft crystal's error per GPa can be many times that, and those tests say nothing of a magnet's slopes."}, "notes": ["Its molecules, chains or layers are only weakly bound to one another, so the modulus, and any slope per GPa, is rough.", "The remaining notes are on the crystal's structure and ground state.", "Without a U, the gap in r²SCAN+rVV10 of a compound with moments on an open d shell can be several times too narrow.", "r²SCAN+rVV10 can choose the wrong magnetic order, or give one to a crystal that really has none."], "caution": "Some of these results are doubtful; see the notes after them.", "structure": {"cell": {"a": 7.305, "b": 9.62, "c": 11.879, "alpha": 106.01, "beta": 103.98, "gamma": 90.88}, "sites": [["N", "2i", 0.1599, 0.2811, 0.2417], ["N", "2i", 0.211, 0.8464, 0.5451], ["N", "2i", 0.3101, 0.9032, 0.0537], ["H", "2i", 0.0257, 0.5929, 0.468], ["H", "2i", 0.1377, 0.9661, 0.3574], ["H", "2i", 0.1018, 0.1666, 0.3539], ["H", "2i", 0.1928, 0.4107, 0.9015], ["H", "2i", 0.2197, 0.7791, 0.5992], ["H", "2i", 0.2406, 0.4092, 0.1457], ["H", "2i", 0.3003, 0.6958, 0.0707], ["H", "2i", 0.3359, 0.3063, 0.534], ["H", "2i", 0.3457, 0.1155, 0.0523], ["H", "2i", 0.4231, 0.8021, 0.7499], ["H", "2i", 0.4814, 0.5654, 0.3192], ["H", "2i", 0.4714, 0.2369, 0.7241], ["Co", "2i", 0.0734, 0.8244, 0.9022], ["C", "2i", 0.0075, 0.6485, 0.3988], ["C", "2i", 0.0356, 0.2124, 0.7801], ["C", "2i", 0.0557, 0.1353, 0.8749], ["C", "2i", 0.0708, 0.8586, 0.3371], ["C", "2i", 0.0977, 0.4221, 0.7182], ["C", "2i", 0.0971, 0.7876, 0.4269], ["C", "2i", 0.1157, 0.3543, 0.8095], ["C", "2i", 0.1769, 0.5756, 0.7437], ["C", "2i", 0.1896, 0.2556, 0.3496], ["C", "2i", 0.2665, 0.3916, 0.2343], ["C", "2i", 0.3078, 0.98, 0.5918], ["C", "2i", 0.3218, 0.3373, 0.4519], ["C", "2i", 0.3646, 0.8058, 0.1148], ["C", "2i", 0.3903, 0.0394, 0.1035], ["C", "2i", 0.4007, 0.4788, 0.3325], ["C", "2i", 0.4313, 0.0141, 0.7185], ["C", "2i", 0.4306, 0.4541, 0.446], ["C", "2i", 0.4803, 0.9147, 0.784], ["C", "2i", 0.4908, 0.8428, 0.2275], ["O", "2i", 0.0574, 0.9991, 0.843], ["O", "2i", 0.0679, 0.2117, 0.9826], ["O", "2i", 0.1946, 0.6195, 0.6575], ["O", "2i", 0.2162, 0.6544, 0.8544], ["O", "2i", 0.3007, 0.0709, 0.5363]], "relaxed_in": "r²SCAN+rVV10", "starting_structure": "a measured one from the Crystallography Open Database"}, "values": {"gap_slope_with_pressure_meV_per_GPa": -24.8, "gap_slope_with_log_volume_eV": 0.42, "least_direct_gap_slope_with_log_volume_eV": 0.09, "log_moment_slope_with_log_volume": 0.0, "hydrostatic_bulk_modulus_GPa": 16.8}, "ground_state": {"method": "r²SCAN+rVV10", "program": "dft", "energy_above_hull_meV_per_atom": 208, "band_gap_eV": 1.72, "magnetic_order": "ferromagnetic", "kind_of_order_is_decided_in_this_method": false}, "notes_on_the_results": {"notes": ["With 2% less and more volume (steps of 0.02 in ln V), and the shape and atoms relaxed, in the same magnetic order, the pressure changes by +0.37 and −0.30 GPa, which is a bulk modulus of 16.8 GPa. Each 1% of volume changes a by 0.85%, b by 0.17% and c by 0.06%, and the angles too.", "The r²SCAN+rVV10 gap changes by −9 meV when squeezed and by +8 meV when stretched, so dE/d ln V is 0.42 eV and dE/dP is −24.8 meV per GPa.", "The least direct gap changes by −3 meV when squeezed and by +1 meV when stretched, so its dE/d ln V is 0.09 eV and its dE/dP is −5.6 meV per GPa. The two sides differ, so that slope is rough.", "The integral of the spin density's size, which is 0.08 μB per atom, changes by 0.00% when squeezed and by 0.00% when stretched, so d ln m/d ln V is 0.00. The net moment doesn't change.", "A slope of under 1 eV in the volume is within the method's error, so even its sign is unsure.", "The remaining notes are on the crystal's structure and ground state.", "The magnetic order is undecided, since the lowest states are too close to rank with confidence.", "The gap depends on the order: in r²SCAN+rVV10 and on the same k-points, another state, with opposed spins and no net moment, has a gap that is 0.05 eV wider."]}, "run_times": {"this_property": ["r²SCAN+rVV10 relaxation in a fixed cell, 11 runs (80 atoms, 60 k-points, spin-polarised): from 2.4 min (1 step) to 15 min (10 steps) on 16 vCPUs, summing to 83 min.", "r²SCAN+rVV10 single point with band energies, 3 runs (80 atoms, 60 k-points, spin-polarised): from 99 s to 2.6 min (both of those: bands at 52 k-points) on 16 vCPUs, summing to 6.1 min.", "Together these used 24 vCPU-hours."]}}